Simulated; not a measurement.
{"formula": "TaRu5", "space_group": "P-62m", "property": "optical response and colour of a metal", "method": {"name": "r²SCAN", "program": "dft", "known_error": "In our tests on 21 metals, its reflectance near 633 nm missed the measured one by 4 percentage points in the median, but by 19 to 28 in copper, TiN and AuAl₂, and in an earlier test by 38 in VN."}, "notes": ["The spectrum is that of independent particles, without local fields or spin–orbit coupling. The free electrons' damping isn't calculated, but taken as 0.1 eV. The transitions between bands are smeared by 0.1 eV, and their lifetimes, which would smooth peaks and dips, are left out.", "A reflectance is a flat surface's at normal incidence, and the colour is that of its mirror reflection in daylight. They and ε are means over polarisations. The film is free-standing and has that mean ε, and the sunlight is AM1.5G. The sphere is far smaller than the wavelength, and a value for a range is a mean over photon energy.", "The lowest plasmon is taken as the first energy at which ε₁ rises through zero with an ε₂ under 2, or under 5 if that zero is sharp. The strongest peak of energy loss can lie far higher. Over 8 eV ε₁ often grazes zero, so the plasmon can be many eV wide, and another zero could have counted. Its energy hasn't been tested against measurement."], "values": {"unscreened_plasma_energy_of_free_electrons_eV": 5.01, "least_unscreened_plasma_energy_over_polarisations_eV": 4.84, "polarisation_of_plasmon_and_onset": "none, as they are those of the mean ε", "lowest_plasmon_eV": 11.2, "interband_onset_eV": null, "reflectance_percent": {"450 nm": 66, "550 nm": 69, "633 nm": 71, "650 nm": 70}, "permittivity_at_633_nm": {"ε1": -11, "ε2": 46}, "interband_ε2": {"0.5 eV": 116, "0.75 eV": 107, "1 eV": 114, "1.25 eV": 73, "1.5 eV": 49, "2 eV": 44, "3 eV": 22, "5 eV": 13}, "plasmonic_quality_−ε1/ε2_at_633_nm": 0.25, "colour_CIELAB": {"L*": 87, "a*": 0, "b*": 2, "C*": 2}, "sunlight_absorbed_by_an_opaque_piece_percent": 28, "daylight_through_a_10_nm_film_percent": 9, "width_of_hyperbolic_range_eV": 0.0, "absorption_of_a_small_sphere_in_water_um2_per_um3": {"400 to 700 nm": 8.1, "700 to 1350 nm": 2.2}, "mean_interband_ε2_from_800_to_2500_nm": 92}, "structure": {"cell": {"a": 4.756, "c": 4.347}, "sites": [["Ta", "1a", 0, 0, 0], ["Ru", "2c", "1/3", "2/3", 0], ["Ru", "3g", 0.3466, 0, 0.5]], "relaxed_in": "r²SCAN", "starting_structure": "a calculated one from the Alexandria database"}, "ground_state": {"method": "r²SCAN", "program": "dft", "energy_above_hull_meV_per_atom": 75, "magnetic_order": "none"}, "notes_on_the_results": {"notes": ["The free electrons' plasma energy is 5.01 eV (4.8 across c and 5.3 along c). The mean ε₁ first rises through zero at 0.68 eV, but with an ε₂ of 116 that is too damped to count as a plasmon. The lowest zero that is sharp, or has little loss, is the plasmon at 11.20 eV.", "The mean ε₂ of the transitions between bands is already over 1 at 0.3 eV, the lowest energy that is looked at, so no onset is given. A clear window, in which it stays under 1 just above the plasmon, is looked for only where the plasmon lies under 5 eV.", "At 633 nm, depending on the polarisation, it reflects 70% across c and 72% along c, a contrast of 3 points by the unrounded values.", "The absorption of a small sphere of it in water has no strong, clear peak between 0.5 and 5 eV, but rises to 33 μm² per μm³ by 5 eV. The sphere's plasmon needs ε₁ near −3.5 and a small ε₂.", "From 0.55 eV to 0.70 eV, ε₁ is negative for one polarisation and positive for another, and that is the widest of several such stretches. But to count as hyperbolic it has to be larger in size than ε₂ in both, and no such range is 0.05 eV wide. Within that stretch it comes nearest at 0.60 eV, where ε is 7.8 + 122i across c and −41 + 122i along c."]}, "run_times": {"this_property": ["r²SCAN single point with independent-particle optics (6 atoms, 810 k-points, 105 bands, k·p interpolation between the k-points): 54 s on 4 vCPUs (AMD EPYC)."]}}